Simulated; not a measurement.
{"formula": "CdSiP2", "space_group": "I-42d", "property": "the optical frequencies, with the atoms that move in each", "method": {"name": "lattice dynamics at Γ, starting from the crystal as relaxed in AM05", "program": "VASP 6.6.1", "run_in": "AM05", "as_run": ["VASP calculated the vibrations at Γ from displacements in AM05, for the relaxed crystal."], "in_general": "The harmonic frequencies at the zone centre of the primitive cell are calculated in the ground state's own method and magnetic order, for a metal or an insulator. They leave out the longitudinal shift, anharmonicity and the rest of the zone, so they can't show that a crystal is stable. Against 15 or more crystals' measurements, r²SCAN's and HSE06's highest frequency was typically 2 or 3% off, more if soft. Our DFT code gives the force constants, or VASP the forces on displaced atoms, from which our own scripts take them. The scripts impose the crystal's symmetry and the acoustic sum rule, and find the modes."}, "notes": ["VASP calculated the vibrations at Γ from displacements in AM05, for the relaxed crystal."], "structure": {"cell": {"a": 5.644, "c": 10.531}, "sites": [["Cd", "4a", 0, 0, 0], ["Si", "4b", 0, 0, 0.5], ["P", "8d", 0.2928, 0.25, 0.125]], "relaxed_in": "AM05", "starting_structure": "a calculated one from the Open Quantum Materials Database"}, "values": {"lowest_optical_vibration_at_Γ_in_cm⁻¹": 65, "highest_vibration_at_Γ_without_the_longitudinal_shift_in_cm⁻¹": 474}, "notes_on_the_results": {"notes": ["Optical vibrations at Γ in cm⁻¹, each with the element that has the largest share of its kinetic energy: 65 (×2, 82% Cd), 86 (92% Cd), 107 (36% Cd), 150 (×2, 34% P), 241 (×2, 49% P), 281 (×2, 86% P), 292 (100% P), 293 (85% P), 303 (60% P), 318 (100% P), 374 (100% P), 440 (66% Si), 442 (×2, 62% Si), 473 (×2, 53% Si), 474 (54% P). In a polar crystal these are the transverse frequencies.", "Each element's frequency in cm⁻¹, if one of its atoms moved in every primitive cell, all in step, with the other atoms held, as a root mean square over sites and directions: Cd 121, Si 366 and P 318. The root mean square of all the frequencies at Γ, with the three acoustic ones as zero, is 296 cm⁻¹."]}, "run_times": {"this_calculation": ["VASP, AM05 forces in one displaced cell for Γ phonons, 7 runs (8 atoms, 147 k-points): 56 to 90 s each on 16 vCPUs, summing to 8.6 min."]}}